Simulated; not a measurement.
{"formula": "Nb2Ru2SbAs", "space_group": "Pm", "property": "relaxed structure and formation energy", "method": {"name": "r²SCAN", "program": "dft", "known_error": "On compounds other than oxides and halides in our tests, it missed measured formation enthalpies by 0.06 eV per atom and volumes by 1.6% on average. Its competing phases and elements may have used any of our builds. Put on one zero, their energies agreed within 0.13 meV per atom in nine of ten, but about one magnetic run in fifty ended in another state."}, "notes": ["A learned potential took the relaxation's first steps, and DFT finished it. No distortion of lower symmetry was looked for, except any that an order of spins or orbitals brings, so the crystal may be unstable against one.", "The values with spin–orbit coupling rest on a further run, with no atom moved. All the others leave it out.", "The hull is built from a list of measured and predicted phases of these elements, in the same method. Most of those were relaxed by a learned potential and then loosely by DFT, which in a few left the potential's cell as it was.", "In our tests the cohesive energies of 22 transition metals missed by 0.4 eV per atom on average, and a compound carries its elements' errors in proportion.", "A label such as Nb1 counts that element's sites, in the structure's order.", "Our list of phases has no other structure of this formula, so none was compared."], "caution": "Some of these results are doubtful; see the notes after them.", "structure": {"cell": {"a": 10.482, "b": 4.277, "c": 10.493, "beta": 109.49}, "sites": [["Nb", "1a", 0, 0, 0], ["Nb", "1a", 0.2433, 0, 0.7522], ["Nb", "1a", 0.4949, 0, 0.4888], ["Nb", "1a", 0.7491, 0, 0.2467], ["Nb", "1b", 0.1216, 0.5, 0.3649], ["Nb", "1b", 0.369, 0.5, 0.1232], ["Nb", "1b", 0.6265, 0.5, 0.8766], ["Nb", "1b", 0.87, 0.5, 0.6216], ["Ru", "1a", 0.2432, 0, 0.9994], ["Ru", "1a", 0.4974, 0, 0.7479], ["Ru", "1a", 0.741, 0, 0.4911], ["Ru", "1a", 0.9996, 0, 0.2431], ["Ru", "1b", 0.1196, 0.5, 0.6282], ["Ru", "1b", 0.3698, 0.5, 0.3642], ["Ru", "1b", 0.6282, 0.5, 0.1275], ["Ru", "1b", 0.8774, 0.5, 0.8774], ["Sb", "1a", 0.4969, 0, 0.9992], ["Sb", "1a", 0.7475, 0, 0.7467], ["Sb", "1a", 0.997, 0, 0.4957], ["Sb", "1b", 0.3703, 0.5, 0.6204], ["As", "1a", 0.2467, 0, 0.2459], ["As", "1b", 0.1215, 0.5, 0.8746], ["As", "1b", 0.6215, 0.5, 0.3699], ["As", "1b", 0.8737, 0.5, 0.1225]], "relaxed_in": "r²SCAN", "before_relaxation": {"source": "a calculated one from the Open Quantum Materials Database", "space_group": "Pm", "cell": {"a": 10.537, "b": 4.299, "c": 10.548, "beta": 109.49}, "sites": [["Nb", "1a", 0, 0, 0], ["Nb", "1a", 0.2437, 0, 0.7517], ["Nb", "1a", 0.4952, 0, 0.4891], ["Nb", "1a", 0.7487, 0, 0.2468], ["Nb", "1b", 0.1215, 0.5, 0.3649], ["Nb", "1b", 0.3688, 0.5, 0.123], ["Nb", "1b", 0.6266, 0.5, 0.8767], ["Nb", "1b", 0.8704, 0.5, 0.6218], ["Ru", "1a", 0.243, 0, 0.9992], ["Ru", "1a", 0.4978, 0, 0.748], ["Ru", "1a", 0.7414, 0, 0.4915], ["Ru", "1a", 0.9991, 0, 0.2429], ["Ru", "1b", 0.12, 0.5, 0.6276], ["Ru", "1b", 0.37, 0.5, 0.3644], ["Ru", "1b", 0.6276, 0.5, 0.1277], ["Ru", "1b", 0.8777, 0.5, 0.8776], ["Sb", "1a", 0.4966, 0, 0.999], ["Sb", "1a", 0.748, 0, 0.747], ["Sb", "1a", 0.997, 0, 0.4954], ["Sb", "1b", 0.3707, 0.5, 0.6202], ["As", "1a", 0.2466, 0, 0.2461], ["As", "1b", 0.1218, 0.5, 0.8741], ["As", "1b", 0.6216, 0.5, 0.3705], ["As", "1b", 0.8731, 0.5, 0.1225]]}}, "values": {"formation_energy_eV_per_atom": -0.548, "energy_above_hull_meV_per_atom": 18, "cohesive_energy_eV_per_atom": 5.69, "band_gap_eV": 0.48, "gap_is_direct": false, "least_direct_gap_eV": 0.92, "density_g_per_cm3": 8.76, "volume_Å3_per_atom": 18.48, "magnetic_order": "none", "formation_energy_with_spin_orbit_eV_per_atom": -0.546, "band_gap_with_spin_orbit_eV": 0.48, "least_direct_gap_with_spin_orbit_eV": 0.91, "dimensions_of_bonding": 3, "is_polar": true, "nearest_neighbours_Å": {"Nb–Ru": 2.53, "Ru–As": 2.57, "Ru–Sb": 2.63}, "neighbours": {"Nb1": "4 Ru (2 at 2.55 and 2 at 2.60 Å), 5 As (1 at 2.98, 2 at 3.01 and 2 at 3.02 Å) and 1 Sb at 3.06 Å", "Nb2 and Nb8": "4 Ru at 2.59 to 2.68 Å, 2 As at 2.99 to 3.05 Å and 4 Sb at 3.01 to 3.08 Å", "Nb3 and Nb5": "4 Ru at 2.57 to 2.77 Å, 3 As at 2.97 to 3.00 Å and 3 Sb at 3.05 to 3.09 Å", "Nb4 and Nb6": "4 Ru at 2.53 to 2.70 Å, 2 Sb at 3.01 to 3.04 Å and 4 As at 3.00 to 3.03 Å", "Nb7": "4 Ru (2 at 2.63 and 2 at 2.65 Å), 1 As at 2.99 Å and 5 Sb (2 at 3.03, 2 at 3.04 and 1 at 3.10 Å)", "Ru1, Ru4 and Ru6": "4 Nb at 2.53 to 2.64 Å, 3 As at 2.57 to 2.62 Å and 1 Sb at 2.66 to 2.69 Å", "Ru2": "4 Sb (1 at 2.63 and 3 at 2.64 Å) and 4 Nb (2 at 2.65, 1 at 2.68 and 1 at 2.71 Å)", "Ru3, Ru7 and Ru8": "4 Nb at 2.57 to 2.70 Å, 2 As at 2.57 to 2.59 Å and 2 Sb at 2.65 to 2.67 Å", "Ru5": "1 As at 2.58 Å, 4 Nb (1 at 2.59, 2 at 2.61 and 1 at 2.77 Å) and 3 Sb (2 at 2.64 and 1 at 2.66 Å)", "Sb1, Sb2, Sb3 and Sb4": "4 Ru at 2.63 to 2.69 Å and 6 Nb at 3.01 to 3.10 Å", "As1, As2, As3 and As4": "4 Ru at 2.57 to 2.62 Å and 6 Nb at 2.97 to 3.05 Å"}, "lowest_mixture_of_other_formulas": [{"formula": "NbRuAs", "space_group": "F-43m", "share_of_atoms": 0.5, "formation_energy_eV_per_atom": -0.602, "structure_is_by_analogy": true}, {"formula": "NbRuSb", "space_group": "F-43m", "share_of_atoms": 0.5, "formation_energy_eV_per_atom": -0.531, "structure_is_from": "the Materials Project"}], "energy_above_that_mixture_meV_per_atom": 18}, "notes_on_the_results": {"notes": ["With a gap as narrow as this crystal's, r²SCAN can put the wrong valley lowest, as it does in Ge.", "Through its 1 to 5 As, each Nb shares faces with 0 to 2 Ru, edges with 0 to 8 Nb and 0 to 4 Ru, and corners with 5 to 12 Nb (Nb–As–Nb 90 to 180°) and 4 to 10 Ru. Through their 1 to 3 As, Ru1 and Ru3 to Ru8 each share a face with 0 to 1 Nb, edges with 0 to 3 Nb, and corners with 6 to 9 Nb and 3 to 9 Ru (Ru–As–Ru 108 to 111°). That count leaves out Sb.", "The formation energy is relative to bcc Nb, hcp Ru, rhombohedral Sb and black As (not its usual form).", "No moments survive from a start with parallel spins.", "The band gap is indirect, from the zone-boundary point k = (0.5, 0.5, −0.5) to the zone-boundary point k = (0, 0.5, 0). The least direct gap lies at a point near k = (0.13, 0.5, −0.13). Here k is in the reciprocal axes of the conventional cell.", "In r²SCAN, a gap as narrow as this crystal's is often half the real one, or less."]}, "run_times": {"relaxation_and_ground_state": ["The learned potential PET-MAD, first guess at the structure, which DFT may not use (24 atoms): 9 s on 4 vCPUs (Intel Xeon).", "r²SCAN single point, 3 runs (24 atoms): from 25 s (84 k-points) to 30 s (128 k-points) on 16 vCPUs (AMD EPYC), summing to 81 s.", "r²SCAN single point (24 atoms, 24 k-points): 35 s on 4 vCPUs (AMD EPYC).", "r²SCAN relaxation (24 atoms, 48 k-points, 5 steps): 29 s on 16 vCPUs (AMD EPYC).", "r²SCAN single point with band energies, 3 runs (24 atoms, 60 k-points): from 27 s (bands at 25 k-points) to 62 s (bands at 116 k-points) on 16 vCPUs (AMD EPYC), summing to 2.2 min.", "r²SCAN+SOC single point with band energies (24 atoms, 24 k-points, bands at 13 k-points): 66 s on 16 vCPUs (AMD EPYC).", "Together these used 85 vCPU-minutes."]}}